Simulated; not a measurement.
{"film": "amorphous In–Ga–Zn oxide (In:Ga:Zn = 5:1:3)", "defect": "one H in an oxygen vacancy", "method": "Plane-wave PAW DFT in VASP 6.6.1, with the potentials In_d, Ga_d_GW, Zn, O and H, at 450 eV, in a periodic amorphous cell of about 72 metal atoms, made self-consistent at the one k-point (¼, ¼, ¼). Each run begins with a rough one in PBEsol, which in a charged cell gives a BRMIX warning, as it starts from neutral atoms. Every run is a single point at a structure that r²SCAN relaxed in our DFT code, in a cell that a learned potential had quenched. A defect's structure is a minimum from a search about one site. It needn't be the lowest there, nor its charge the stable one. The cell has one defect for about 100 O, and a uniform background cancels any charge. Its O are matched to the perfect film's by the least movement, which also names any vacant site, and a distance from the defect is from the nearest of that site and its H. r²SCAN and LAK are meta-GGAs, and HSE06 is a screened hybrid. A hyperfine coupling, as ESR or ENDOR sees it, is between the cell's one unpaired electron and a nucleus, with the atoms at rest, scalar relativity and no spin–orbit coupling. It has an isotropic (Fermi contact) part and a dipolar one, and its principal values include both. The core's polarisation is included for O, and left out for the metals. The nuclear g-factors are 5.586 for ¹H, −0.758 for ¹⁷O, 1.231 for ¹¹⁵In, 1.344 for ⁶⁹Ga and 0.350 for ⁶⁷Zn, from PySCF's table. An atom's spin is that within its own sphere, so the atoms' spins add up to less than one, and H's small sphere holds only about 37% of a neutral H atom's. The spread is the share of the atoms over which the spin lies, by the participation ratio of their spins' sizes. The pattern's standard deviation is that in field of all the ESR lines together, resolved splittings included, from the couplings of all the cell's In, Ga and H, taken as those isotopes, over all directions, at a g of 2 and in a much greater field. It isn't one line's width, and where one nucleus gives most of it, ESR may see separate lines. In, Ga and Zn count as bonded to O within 2.65, 2.35 and 2.5 Å, and to H within 2.45, 2.2 and 2.25, and H to O within 1.3.", "film's_making": "The film is modelled by 6 cubic, periodic and stoichiometric cells of 168 atoms, with no surface and no hydrogen of their own. A learned potential cooled each from a melt, at 10 K/ps from 1,900 to 700 K, at no pressure. 2 more of this film's cells were dropped for beginning to crystallise. r²SCAN relaxed the cells to zero pressure, though a cube keeps a shear stress of about 1 GPa, and aged them: it put a vacancy (neutral, and +2) or a proton at each O, or a hydride beside each metal atom, relaxed, undid that and relaxed again, and kept any form that was over 0.04 eV lower with no O–O or metal–metal bond. A wider search can still find lower ones. A sputtered or ALD film isn't made so, and its structure may differ.", "known_errors": "Such a form is almost never the stable one, and many sites have none. Of about 2,100, 99% lay over the mean of the two neighbouring charges in HSE06, and a neutral H atom by 1.7 to 3.2 eV. In eight small radicals in r²SCAN, each element's largest principal values were on average within 3% of those of PySCF with all electrons. In another, whose spin lies in a p orbital of O, r²SCAN's isotropic part there was 50% too large, and HSE06's 4%. At a Zn with spin in its d shell, the core's term that is left out can exceed the isotropic coupling. In six defects' cells in r²SCAN, four k-points moved the largest isotropic coupling by at most 3%, though in three the gap closed, so a larger cell, which wasn't tried, might not hold the electron so. LAK's and HSE06's values are at r²SCAN's structure, and would differ at their own. No second code has repeated a film.", "lab_check": "Against the largest principal values at ten nuclei, of interstitial Zn in ZnSe, H in CaF₂, muonium in MgO and the radicals ZnH, GaO and InO, HSE06's median miss was 5%, with eight within 30%, which passes our bars of 15% and three quarters. r²SCAN's was 5%, and LAK's 6%. But the only Ga and In among them, in GaO and InO, were 46 and 68% too small in HSE06, 30 and 44% in r²SCAN, and 10 and 12% in LAK. We found no measured coupling of a vacancy, or in a film.", "series": "Hyperfine couplings: single H atoms in oxygen vacancies in amorphous In–Ga–Zn oxide (In:Ga:Zn = 5:1:3)", "cell": {"name": "cell 4, site 110", "atoms_with_no_defect": "In40 Ga8 Zn24 O96", "side_Å": 13.02, "film's_density_g/cm³": 6.31}, "charge": "0", "hydrogen_is": "H on metal", "metals_about_the_vacant_site_in_the_perfect_film": "In3Zn", "atoms_within_4_Å_of_the_defect_or_described_below,_by_their_numbers_in_this_cell,_xyz_in_Å": "the vacant site: -1.90 -0.13 -1.31; H 167: 0.00 0.00 0.00; In 14: -0.32 -1.03 1.51; In 8: -2.69 0.33 -2.98; In 37: -3.02 -0.99 0.17; Zn 48: -1.61 1.89 0.45; O 157: -2.00 0.40 1.59; In 3: -0.22 -1.89 -2.44; O 72: 0.39 -2.60 -0.63; O 93: -1.05 -0.61 -3.86; O 130: 1.70 -1.57 1.65; O 108: -0.42 2.72 -0.74; O 80: 1.75 1.70 1.82; In 5: 2.32 -1.92 -0.54; O 159: -1.90 -3.14 -1.96; O 147: 3.05 0.00 -0.56; O 166: -4.44 1.25 -2.54; O 150: -1.78 -2.45 0.95; O 79: -2.02 2.51 -3.11; O 89: -4.52 -2.07 -0.86; O 116: -3.70 -1.46 -3.89; O 88: 1.67 -0.95 -2.87; O 135: -3.57 2.51 0.18; In 30: 1.38 3.16 0.33; Zn 49: 2.45 0.01 2.58; In 10: 2.62 0.91 -2.34; O 109: -4.82 -0.19 1.03; In 15: -3.73 3.20 -1.88; In 28: -3.93 -3.15 -2.58; O 94: -0.98 -1.40 3.61; In 39: 6.42 1.38 -2.71", "about_this_form": ["This form is a minimum in r²SCAN, but not in HSE06. Relaxing it in HSE06 in our DFT code led to another structure, with a move of 2.5 Å and a formation energy about 1.8 eV lower, whose highest electron lies in the conduction band. All values here, HSE06's included, are at r²SCAN's structure."], "electrons": "one more than O²⁻, OH⁻, H⁻ and H₂ need", "spin's_spread": {"r²SCAN": 0.059, "LAK": 0.057, "HSE06": 0.052}, "atom_with_the_most_spin_in_its_sphere": {"r²SCAN": "In 37", "LAK": "In 37", "HSE06": "In 37"}, "nuclei,_which_are_any_H_and_the_atoms_with_the_most_spin_or_contact_density": [{"nucleus": "¹H of atom 167", "neighbours_(and_how_many_O_each_metal_has)": "In at 1.85 Å (4 O); nearest O at 2.59 and 2.70 Å", "spin_in_s,_p_and_d": {"r²SCAN": "0.025 0.000 0.000", "LAK": "0.022 0.000 0.000", "HSE06": "0.020 0.000 0.000"}, "isotropic_coupling_MHz": {"r²SCAN": 95.8, "LAK": 84.3, "HSE06": 77.0}, "principal_values_MHz": {"r²SCAN": [94.0, 95.2, 98.2], "LAK": [82.5, 83.7, 86.8], "HSE06": [75.0, 76.2, 79.9]}}, {"nucleus": "¹¹⁵In of atom 37", "neighbours": "O at 2.07, 2.12, 2.15 and 2.23 Å; nearest metal Ga at 2.98 Å", "from_the_defect_Å": 2.04, "in_the_perfect_film": "O at 2.06, 2.10, 2.10, 2.14 and 2.35 Å; nearest metal Ga at 2.96 Å", "moved_from_there_Å": 0.15, "spin_in_s,_p_and_d": {"r²SCAN": "0.051 0.057 0.009", "LAK": "0.052 0.064 0.008", "HSE06": "0.057 0.058 0.010"}, "isotropic_coupling_MHz": {"r²SCAN": 1529, "LAK": 1508, "HSE06": 1559}, "principal_values_MHz": {"r²SCAN": [1464, 1467, 1657], "LAK": [1437, 1439, 1647], "HSE06": [1490, 1493, 1694]}}, {"nucleus": "¹¹⁵In of atom 8", "neighbours": "O at 2.02, 2.09, 2.24 and 2.28 Å; nearest metal Zn at 3.17 Å", "from_the_defect_Å": 1.91, "in_the_perfect_film": "O at 2.03, 2.10, 2.12, 2.24 and 2.25 Å; nearest metal Zn at 3.11 Å", "moved_from_there_Å": 0.23, "spin_in_s,_p_and_d": {"r²SCAN": "0.041 0.050 0.015", "LAK": "0.040 0.055 0.014", "HSE06": "0.048 0.051 0.015"}, "isotropic_coupling_MHz": {"r²SCAN": 1242, "LAK": 1176, "HSE06": 1304}, "principal_values_MHz": {"r²SCAN": [1180, 1188, 1359], "LAK": [1110, 1115, 1304], "HSE06": [1239, 1244, 1429]}}, {"nucleus": "¹⁷O of atom 166", "neighbours_(and_how_many_O_each_metal_has)": "In at 2.02 Å (4 O), In at 2.17 Å (6 O), In at 2.18 Å (6 O)", "from_the_defect_Å": 3.15, "in_the_perfect_film": "In at 2.03 Å (5 O), In at 2.14 Å (6 O), In at 2.17 Å (6 O)", "moved_from_there_Å": 0.2, "spin_in_s,_p_and_d": {"r²SCAN": "0.005 0.063 0.000", "LAK": "0.005 0.066 0.000", "HSE06": "0.005 0.061 0.000"}, "isotropic_coupling_MHz": {"r²SCAN": -39.8, "LAK": -41.5, "HSE06": -39.6}, "principal_values_MHz": {"r²SCAN": [-27.2, -27.9, -64.2], "LAK": [-29.2, -29.8, -65.4], "HSE06": [-27.1, -27.9, -63.9]}}, {"nucleus": "¹⁷O of atom 93", "neighbours_(and_how_many_O_each_metal_has)": "In at 2.09 Å (5 O), In at 2.09 Å (4 O), In at 2.20 Å (6 O), Zn at 2.21 Å (5 O)", "from_the_defect_Å": 2.74, "in_the_perfect_film": "In at 2.10 Å (5 O), In at 2.12 Å (6 O), Zn at 2.13 Å (5 O), In at 2.14 Å (6 O)", "moved_from_there_Å": 0.17, "spin_in_s,_p_and_d": {"r²SCAN": "0.004 0.048 0.000", "LAK": "0.004 0.051 0.000", "HSE06": "0.004 0.048 0.000"}, "isotropic_coupling_MHz": {"r²SCAN": -35.8, "LAK": -36.3, "HSE06": -36.6}, "principal_values_MHz": {"r²SCAN": [-26.4, -26.6, -54.4], "LAK": [-26.9, -27.2, -54.8], "HSE06": [-27.0, -27.1, -55.7]}}, {"nucleus": "¹¹⁵In of atom 39", "neighbours": "O at 2.11, 2.16, 2.17, 2.18, 2.29 and 2.30 Å; nearest metal Zn at 3.25 Å", "from_the_defect_Å": 5.13, "in_the_perfect_film": "O at 2.10, 2.14, 2.18, 2.19, 2.31 and 2.34 Å; nearest metal Zn at 3.24 Å", "moved_from_there_Å": 0.03, "spin_in_s,_p_and_d": {"r²SCAN": "0.003 0.002 0.001", "LAK": "0.002 0.002 0.001", "HSE06": "0.003 0.002 0.001"}, "isotropic_coupling_MHz": {"r²SCAN": 79.0, "LAK": 62.8, "HSE06": 73.0}, "principal_values_MHz": {"r²SCAN": [76.3, 76.6, 84.2], "LAK": [60.0, 60.3, 68.2], "HSE06": [70.2, 70.4, 78.5]}}, {"nucleus": "¹¹⁵In of atom 3", "neighbours": "O at 2.04, 2.09, 2.10, 2.15 and 2.15 Å; nearest metal In at 3.08 Å", "from_the_defect_Å": 2.69, "in_the_perfect_film": "O at 2.11, 2.12, 2.12, 2.13, 2.24 and 2.33 Å; nearest metal In at 3.11 Å", "moved_from_there_Å": 0.37, "spin_in_s,_p_and_d": {"r²SCAN": "-0.001 -0.001 0.001", "LAK": "-0.002 -0.002 0.001", "HSE06": "-0.001 -0.001 0.001"}, "isotropic_coupling_MHz": {"r²SCAN": -29.5, "LAK": -38.9, "HSE06": -27.4}, "principal_values_MHz": {"r²SCAN": [-26.5, -30.6, -31.4], "LAK": [-35.5, -39.8, -41.3], "HSE06": [-23.8, -28.8, -29.7]}}], "ESR_pattern's_standard_deviation_mT": {"whole": {"r²SCAN": 202.8, "LAK": 196.9, "HSE06": 209.2}, "without_the_nucleus_that_adds_most": {"r²SCAN": 128.2, "LAK": 121.4, "HSE06": 134.4}}, "run_times": ["r²SCAN single point with spin, and hyperfine couplings, in VASP (168 atoms): 2,327 s on 16 vCPUs (Intel Xeon).", "LAK single point with spin, and hyperfine couplings, in VASP (168 atoms): 1,719 s on 16 vCPUs (AMD EPYC).", "HSE06 single point with spin, and hyperfine couplings, in VASP (168 atoms): 4,044 s on 32 vCPUs (AMD EPYC)."]}